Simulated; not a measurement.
{"formula": "AuAsSe", "space_group": "P2_1/c", "property": "orbital make-up of the electronic states", "method": {"name": "r²SCAN+rVV10, with Löwdin's projections of the states", "program": "our DFT code", "known_error": "In our tests on 61 crystals, our DFT code and VASP agreed within 0.05 eV on a centre and 1 point on a share nine times in ten, but another choice of orbitals often changes a share by 10 to 60% of itself, and typically moves a centre by 0.1 eV, or by 0.3 for an early metal's d and 0.7 for a metal's p."}, "notes": ["Our DFT code projects the states on free atoms' orbitals, made orthogonal by Löwdin's method, and our own script averages over energy, so counts and shares are approximate.", "A shell's centre is the mean energy of the middle 80% of its filled states, over all its element's atoms, and its marks are the means around their 10% and 90% points. Its count includes its share of the bonds, so a formally empty shell has one too.", "Energies are from the valence-band top, and states are counted down to −12 eV, or −17 for As 4s, As 4p and Se 4p. A shell may have gaps between its marks, so its centre is a mean and needn't be a level. Weight in a distant band can pull a mark far out, and the centre too.", "The shares of the highest filled and the lowest empty state are means over any states that are degenerate with them. Those within 0.3 eV can differ, since a flatter band nearby can outweigh that state.", "The rest of the states lies in shells that aren't named, such as most elements' outer s, or in no orbital, as between the atoms. Most metals' empty p shells aren't projected on, so their neighbours' counts and shares take in part of that weight.", "These states are calculated without spin–orbit coupling, which would split Au 5d and Se 4p.", "The remaining notes are on the crystal's structure and ground state.", "The crystal lies 21 meV per atom above another structure of this formula, one from our own calculations in space group Pbca."], "caution": "The crystal's structure or ground state is in some doubt; see the notes after the results.", "structure": {"cell": {"a": 5.953, "b": 5.761, "c": 8.699, "beta": 109.8}, "sites": [["Au", "4e", 0.241, 0.0111, 0.2474], ["As", "4e", 0.1863, 0.0969, 0.8501], ["Se", "4e", 0.312, 0.608, 0.1516]], "relaxed_in": "r²SCAN+rVV10", "starting_structure": "a calculated one from the Alexandria database"}, "values": {"filled_shells": {"Au 5d": {"electrons_per_atom": 9.4, "centre_eV": -4.51, "lower_mark_eV": -6.1, "upper_mark_eV": -2.9}, "As 4s": {"electrons_per_atom": 1.8, "centre_eV": -10.37, "lower_mark_eV": -13.7, "upper_mark_eV": -3.5}, "As 4p": {"electrons_per_atom": 3.3, "centre_eV": -3.17, "lower_mark_eV": -7.2, "upper_mark_eV": -0.6}, "Se 4p": {"electrons_per_atom": 4.4, "centre_eV": -3.31, "lower_mark_eV": -6.7, "upper_mark_eV": -0.8}}, "shares_within_0.3_eV_of_the_valence_band_top_percent": {"As 4p": 46, "Se 4p": 37, "Au 5d": 9, "As 4s": 2, "the rest": 6}, "shares_within_0.3_eV_of_the_conduction_band_bottom_percent": {"As 4p": 42, "Se 4p": 24, "Au 5d": 19, "As 4s": 5, "the rest": 10}, "shares_of_the_highest_filled_state_percent": {"As 4p": 62, "Se 4p": 25, "Au 5d": 7, "As 4s": 2, "the rest": 5}, "shares_of_the_lowest_empty_state_percent": {"As 4p": 37, "Se 4p": 26, "Au 5d": 20, "As 4s": 5, "the rest": 11}}, "ground_state": {"method": "r²SCAN+rVV10", "program": "our DFT code", "energy_above_hull_meV_per_atom": 21, "magnetic_order": "none"}, "notes_on_the_results": {"notes": ["The remaining notes are on the crystal's structure and ground state.", "At its size, the gap in r²SCAN+rVV10 is typically 20 to 40% too narrow, by our tests, and can be under half the real one."]}, "run_times": {"this_property": ["Our DFT code, r²SCAN+rVV10 single point with density of states (12 atoms, 100 k-points, 700-point k-mesh for the density of states): 34 s on 16 vCPUs (AMD EPYC)."]}}